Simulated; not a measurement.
{"formula": "Zr4PtCu", "space_group": "Cmmm", "property": "Bader charges", "method": {"name": "r²SCAN, with Bader's analysis of the density", "program": "our DFT code", "known_error": "In our tests on over 100 crystals, our DFT code's and VASP's mean charges of an element differed by 0.01 e in the median, and by about 0.3 e at most, in perchlorates, where our DFT code's match a calculation with all the electrons."}, "notes": ["A Bader charge is not an oxidation state: in a salt it's usually smaller, and in an alloy it also counts how the atoms share the space.", "Our own script averages the atoms' charges, and gives any maximum of the density on a bond between two like atoms of a non-metal or metalloid to those atoms.", "Electrons between the atoms, as in an electride, count as an atom's unless the density has a maximum there.", "The values leave out spin–orbit coupling."], "caution": "Some of these results are doubtful; see the notes after them.", "structure": {"cell": {"a": 4.634, "b": 11.037, "c": 4.634}, "sites": [["Zr", "4i", 0, 0.3463, 0], ["Zr", "4j", 0, 0.1555, 0.5], ["Pt", "2a", 0, 0, 0], ["Cu", "2c", 0.5, 0, 0.5]], "relaxed_in": "r²SCAN", "starting_structure": "a calculated one from the Open Quantum Materials Database"}, "values": {"mean_charges_e": {"Zr": null, "Pt": -2.09, "Cu": -1.0}, "mean_basin_volumes_Å3": {"Zr": 17.6, "Pt": 26.7, "Cu": 18.6}, "electrons_outside_the_atoms_per_formula_unit": null}, "ground_state": {"method": "r²SCAN", "program": "our DFT code", "energy_above_hull_meV_per_atom": 31, "magnetic_order": "none"}, "notes_on_the_results": {"notes": ["The density has maxima away from the nuclei, whose 0.54 electrons per formula unit belong to no atom.", "Some are so faint that a small change of the density could remove them. Zr has +0.91 e with them and about +0.77 without, so its charge is not settled.", "The basins leave out 2% of the cell, where the density is under 0.001 electrons per bohr³ or belongs to no atom.", "The remaining notes are on the crystal's structure and ground state.", "The crystal lies 31 meV per atom above another structure of this formula, one from Alexandria in space group I422."]}, "run_times": {"this_property": ["Our DFT code, r²SCAN single point with Bader charges (6 atoms, 864 k-points): 47 s on 4 vCPUs (AMD EPYC)."]}}